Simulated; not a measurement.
{"formula": "Sb2Se3", "space_group": "Pnma", "property": "a dopant's or impurity's charge states, levels and formation energy", "of": {"defect": "P on Se's site", "site": ["Se", "4c", 0.3721, 0.25, 0.5542]}, "series": ["Guests on Se's site in Sb2Se3 (Pnma)", "P on Se's site in different crystals"], "results": {"r²SCAN+rVV10": {"method": {"name": "r²SCAN+rVV10 supercell at one k-point, searched from several starting structures in PBEsol, corrected for its size, and set against HSE06's band edges, with the energies of the states that are stable or nearly so from a larger supercell of 120 atoms at four k-points", "program": "VASP 6.6.1 for the supercells and the alignment of the band edges, and our DFT code for the host's permittivities, gap in HSE06 and competing phases, with our own scripts for the search, the relaxations and the size correction", "known_error": "As it's run here, 23 levels of single acceptors were 0.20 eV from measured ones on average, or 48% of their mean depth, and mostly too deep. It gave no value for 1 more, which may be the harder ones. The tests of the method as it's run here weren't blind: the calculation, and our rules for which values count, were refined after results on those cases had been seen, though nothing was fitted to them. With earlier builds and no larger supercell, a blind test missed our pass mark on 15 acceptors, whose depths were 0.20 eV from measured ones on average (75% of the mean depth), and mostly too large. Formation energies were checked only for 8 interstitial 3d metals in Si, and were 0.43 eV (16%) from measured ones on average, and mostly too low.", "formation_energies": "They are VASP's, all lowered by 0.01 eV, which is our DFT code's difference from it on single points at a charge of −1, each with its own elements. That is because VASP's PAW files here are lighter."}, "values": {"host_band_gap_in_HSE06_eV": 1.41, "stable_charges": [1, -1], "transition_levels": [{"charges": "+1/-1", "above_valence_band_eV": 0.58, "below_conduction_band_eV": 0.83}], "formation_energy_with_fermi_level_at_valence_band_top_eV": {"+1": 0.23, "-1": 1.39}, "formation_energy_with_fermi_level_in_mid_gap_eV": 0.68, "growth_for_these_energies": {"favours_the_defect": "most", "chemical_potentials_from_elements_at_0_K_eV": {"P": 0.0, "Se": -0.48}, "in_equilibrium_with": ["elemental P", "elemental Sb"]}}, "bader_charges": {"method": "Bader's partition of r²SCAN+rVV10's density in our DFT code, on VASP's structures and spins, in units of e. They are usually much smaller than formal charges.", "by_the_cell's_charge": {"+1": {"guest": -0.32, "atom_that_it_replaces": -0.68, "nearest_neighbours": [{"element": "Sb", "count": 2, "mean_charge": 0.92, "in_the_perfect_crystal": 1.01}, {"element": "Se", "count": 1, "mean_charge": -0.47, "in_the_perfect_crystal": -0.64}]}, "−1": {"guest": -0.75, "atom_that_it_replaces": -0.68, "nearest_neighbours": [{"element": "Sb", "count": 3, "mean_charge": 0.92, "in_the_perfect_crystal": 1.01}]}}}, "second_code": {"method": "Our DFT code repeated the stable states in r²SCAN+rVV10 as single points on VASP's structures and spins, with its own PAW files and its own energies of the elements. It then searched each for a lower electronic state, with the spin free and the atoms held. The structures, the band edges, any change in a larger supercell and any hydrogen-like estimate are taken from the first calculation, so those aren't checked.", "levels_above_valence_band": {"(+1/−1)": {"VASP_eV": 0.58, "dft_eV": 0.59, "difference_as_percent_of_the_gap": 0.6}}, "formation_energy_from_the_elements_in_mid_gap": {"VASP_eV": 1.17, "dft_eV": 1.16, "difference_as_percent": -0.7}, "search_by_charge": {"+1": "It found no state more than 0.05 eV lower.", "−1": "It found no state more than 0.05 eV lower."}}}, "HSE06": {"method": {"name": "HSE06 supercell at one k-point, with the atoms relaxed from where r²SCAN+rVV10 left them after a search in PBEsol, and corrected for its size, with r²SCAN+rVV10's changes of energy in a larger supercell of 120 atoms at four k-points", "program": "Our DFT code, after the semilocal runs in VASP 6.6.1, with our own scripts for the search, the relaxations and the size correction", "known_error": "As it's run here, 22 levels of single acceptors were 0.12 eV from measured ones on average, or 29% of their mean depth. It gave no value for 2 more, which may be the harder ones. The tests of the method as it's run here weren't blind: the calculation, and our rules for which values count, were refined after results on those cases had been seen, though nothing was fitted to them."}, "values": {"host_band_gap_eV": 1.44, "stable_charges": [1, -1], "transition_levels": [{"charges": "+1/-1", "above_valence_band_eV": 0.64, "below_conduction_band_eV": 0.8}]}}, "DD-RSH-CAM": {"method": {"name": "DD-RSH-CAM supercell at one k-point, with the atoms relaxed from where r²SCAN+rVV10 left them after a search in PBEsol, and corrected for its size, with r²SCAN+rVV10's changes of energy in a larger supercell of 120 atoms at four k-points", "program": "Our DFT code, after the semilocal runs in VASP 6.6.1, with our own scripts for the search, the relaxations and the size correction", "known_error": "As it's run here, 20 levels of single acceptors were 0.53 eV from measured ones on average, or 122% of their mean depth, and mostly too deep. We count that as a miss. It gave no value for 4 more, which may be the harder ones. The tests of the method as it's run here weren't blind: the calculation, and our rules for which values count, were refined after results on those cases had been seen, though nothing was fitted to them."}, "values": {"host_band_gap_eV": 1.37, "stable_charges": [1, -1], "transition_levels": [{"charges": "+1/-1", "above_valence_band_eV": 0.61, "below_conduction_band_eV": 0.76}]}}}, "agreement": "The functionals r²SCAN+rVV10, HSE06 and DD-RSH-CAM agree that this defect can turn positive (a donor level) or negative (an acceptor level), and that it is stable at a charge of +1 and −1. A level counts here however deep it is, and needn't dope the crystal. The one level that can be compared is (+1/−1): r²SCAN+rVV10, HSE06 and DD-RSH-CAM put it 41%, 44% and 45% of the way up their gaps, and differ by 4% of the gap. These results aren't independent: the hybrids start from r²SCAN+rVV10's structures and spins, or from each other's, and try no other charge, and r²SCAN+rVV10 takes HSE06's band edges.", "formation_energy_from_the_elements_in_mid_gap": {"about": "The guest comes from its element at 0 K, and any atom that it replaces returns to its own, so no compound limits their chemical potentials. The Fermi level is in the middle of HSE06's gap, and each method has its own lowest charge there. The elements have r²SCAN's structures and magnetic orders in each method, but for weak moments and moves worth under 0.05 eV, and any change that r²SCAN found in a larger supercell is added in each. Unless it's noted otherwise, the r²SCAN and rev-vdW-DF2 values are VASP's, shifted by our DFT code's difference from it on single points in r²SCAN. The HSE06 value comes from the same code and supercells as its levels, with no dispersion forces. The rev-vdW-DF2 value comes from single points in VASP on r²SCAN's structures and spins, at each charge within 0.5 eV of the lowest in r²SCAN. HSE06's and rev-vdW-DF2's formation energies haven't been checked against measurements.", "r²SCAN+rVV10": {"program": "VASP, shifted towards our DFT code", "charge": -1, "energy_eV": 1.16}, "HSE06": {"program": "our DFT code", "charge": -1, "energy_eV": 1.15, "by_charge_with_fermi_level_at_valence_band_top_eV": {"+1": 0.59, "−1": 1.87}}, "rev-vdW-DF2": {"program": "VASP, shifted towards our DFT code", "charge": -1, "energy_eV": 1.08}, "agreement": {"on_the_sign": "they agree", "spread_eV": 0.08, "spread_as_percent_of_the_mean_size": 7}}, "explaining_quantities": {"about": "These are for the first supercell, and the charges that came out stable, except those whose energy is only an estimate. Each functional relaxes from the last one's structure, and stops once it's predicted to gain under 8 meV more (16 in r²SCAN, after its first step), so distances may be a few hundredths of an Å off its own minimum, or still the last one's. One k-point can split bonds that should be equal, by as much as 6% for a soft centre in a narrow gap, and so a splitting of that size doesn't show a real distortion. A guest's move off its site may be false too. Orbitals are Kohn–Sham ones at the supercell's one k-point, which misses the band edges, and count from that functional's own valence-band top with no correction for the cell's charge, so they aren't transition levels. The nearest atoms needn't all be bonded.", "host_band_edges_on_r²SCAN+rVV10's_structure_with_the_mean_potentials_aligned": {"r²SCAN+rVV10": {"valence_band_top_eV": 0.0, "conduction_band_bottom_eV": 1.09}, "HSE06": {"valence_band_top_eV": -0.21, "conduction_band_bottom_eV": 1.21}}, "host_static_permittivity_in_r²SCAN_principal_values": [12.8, 101.4, 108.6], "r²SCAN+rVV10": {"moments_and_shares": "within VASP's atomic spheres", "nearest_atoms_of_the_replaced_atom_Å": {"Sb": [2.68, 2.69, 3.23]}, "by_charge": {"+1": {"nearest_atoms_Å": {"Se": [2.31], "Sb": [2.54, 2.71]}, "guest_off_its_site_Å": 0.72, "largest_move_of_a_host_atom_Å": 0.73, "the_cell's_moment_μB": 0, "highest_filled_orbital": {"eV": -0.07, "percent_on_the_guest": 1}, "lowest_empty_orbital": {"eV": 1.31, "percent_on_the_guest": 3}}, "-1": {"no_atom_moved_in_this_functional": true, "nearest_atoms_Å": {"Sb": [2.57, 2.59, 2.75]}, "guest_off_its_site_Å": 0.08, "largest_move_of_a_host_atom_Å": 0.41, "the_cell's_moment_μB": 0, "highest_filled_orbital": {"eV": -0.04, "percent_on_the_guest": 5}, "lowest_empty_orbital": {"eV": 1.34, "percent_on_the_guest": 0}}}}, "HSE06": {"moments_and_shares": "Hirshfeld's and Voronoi's, in our DFT code", "nearest_atoms_of_the_replaced_atom_Å": {"Sb": [2.66, 2.67, 3.27]}, "by_charge": {"+1": {"nearest_atoms_Å": {"Se": [2.31], "Sb": [2.53, 2.68]}, "guest_off_its_site_Å": 0.69, "largest_move_of_a_host_atom_Å": 0.77, "the_cell's_moment_μB": 0, "highest_filled_orbital": {"eV": -0.07, "percent_on_the_guest": 2}, "lowest_empty_orbital": {"eV": 1.75, "percent_on_the_guest": 4}}, "-1": {"nearest_atoms_Å": {"Sb": [2.58, 2.59, 2.65]}, "guest_off_its_site_Å": 0.05, "largest_move_of_a_host_atom_Å": 0.57, "the_cell's_moment_μB": 0, "highest_filled_orbital": {"eV": -0.06, "percent_on_the_guest": 3}, "lowest_empty_orbital": {"eV": 1.75, "percent_on_the_guest": 3}}}}, "DD-RSH-CAM": {"moments_and_shares": "Hirshfeld's and Voronoi's, in our DFT code", "nearest_atoms_of_the_replaced_atom_Å": {"Sb": [2.67, 2.67, 3.26]}, "by_charge": {"+1": {"nearest_atoms_Å": {"Se": [2.31], "Sb": [2.54, 2.69]}, "guest_off_its_site_Å": 0.71, "largest_move_of_a_host_atom_Å": 0.76, "the_cell's_moment_μB": 0, "highest_filled_orbital": {"eV": -0.07, "percent_on_the_guest": 2}, "lowest_empty_orbital": {"eV": 1.66, "percent_on_the_guest": 4}}, "-1": {"nearest_atoms_Å": {"Sb": [2.57, 2.58, 2.75]}, "guest_off_its_site_Å": 0.09, "largest_move_of_a_host_atom_Å": 0.43, "the_cell's_moment_μB": 0, "highest_filled_orbital": {"eV": -0.05, "percent_on_the_guest": 7}, "lowest_empty_orbital": {"eV": 1.69, "percent_on_the_guest": 2}}}}}, "structure": {"host": {"relaxed_in": "r²SCAN+rVV10", "relaxed_by": "our DFT code", "cell": {"a": 12.011, "b": 3.989, "c": 11.609}, "sites": [["Sb", "4c", 0.0304, 0.25, 0.171], ["Sb", "4c", 0.3552, 0.25, 0.9615], ["Se", "4c", 0.0531, 0.25, 0.6286], ["Se", "4c", 0.2104, 0.25, 0.3061], ["Se", "4c", 0.3721, 0.25, 0.5542]], "starting_structure": "a measured one from the Crystallography Open Database"}, "defect_in_r²SCAN+rVV10": {"supercell_vectors_Å": [[0.0, 0.0, -11.609], [0.0, -11.966, 0.0], [-12.011, 0.0, 0.0]], "the_16_nearest_atoms_from_the_guest_by_charge_Å": {"+1": [["Se", -0.76, -1.09, 1.89], ["Sb", 1.72, -1.8, 0.48], ["Sb", 1.43, 2.13, 0.87], ["Sb", -2.43, -1.63, -1.63], ["Se", -0.73, 2.41, 2.43], ["Se", -3.58, 0.38, 0.29], ["Sb", -2.44, 2.35, -1.62], ["Se", -1.59, 0.35, -3.4], ["Se", 0.29, -3.78, -0.56], ["Se", 2.51, 0.35, 3.14], ["Sb", 2.13, 0.35, -3.43], ["Se", 3.3, -1.64, -1.83], ["Sb", 0.11, 0.39, 4.12], ["Se", 0.28, 4.24, -0.51], ["Se", 3.19, 2.26, -1.76], ["Se", -3.53, -3.63, 0.32]], "-1": [["Sb", 1.12, -1.91, 1.3], ["Sb", 1.12, 1.91, 1.34], ["Sb", 1.67, 0.06, -2.19], ["Se", -1.98, 0.01, -2.8], ["Sb", -2.67, 1.97, -0.97], ["Sb", -2.68, -1.97, -0.97], ["Se", -1.01, -1.95, 2.99], ["Se", -1.01, 2.0, 3.01], ["Se", 3.07, -1.92, -1.14], ["Se", 3.07, 2.06, -1.12], ["Se", -3.77, 0.02, 0.93], ["Se", -0.02, 3.97, 0.07], ["Se", -0.02, -3.99, 0.05], ["Se", 2.18, 0.03, 3.79], ["Sb", -0.21, 0.01, 4.8], ["Sb", 1.93, -3.95, -2.56]]}}}, "notes": {"on all the methods": ["Charges from +1 to −1 were calculated, in a supercell of 60 atoms whose images lie 11.6 Å apart. There, at one mean-value k-point, away from Γ, VASP relaxed 64 defect structures with PBEsol, and then, with r²SCAN+rVV10, the best at each charge that the defect held. A relaxation stops, often at its first step in the second functional, once it is predicted to gain under 4 meV more in the first or 8 meV in the second (16 after its first step), and that gain is counted. One that runs out of steps may have up to 50 meV left. The size correction (after Kumagai and Oba) uses a static permittivity of 13 to 109 by axis. Of the structures in PBEsol, 16 began from random distortions on the reported site, at charges of +1 and −1, and six of these came to no usable end. Where PBEsol left other forms near the best there, the lowest few were relaxed in r²SCAN+rVV10 too. Last, two in PBEsol began from the best structure of a nearby charge. That stage found no clearly lower state that is counted. Since the first supercell's size can decide between close structures, one more of them, at a charge of +1, was relaxed in r²SCAN+rVV10 in a larger one too. No clearly lower state came of that. Each of three sites of Se had its own search through the charges. The numbers here are for the site Se3, on which the defect costs least in r²SCAN+rVV10, to within 0.05 eV, at a charge of +1.", "The levels on the other sites are only for information, and are from r²SCAN+rVV10's energies in the first supercell, counted from HSE06's valence-band top. On Se2 it costs 0.09 eV less in mid-gap, and has (+1/−1) at 0.33 eV. On Se1 it costs 0.05 eV less in mid-gap, and has (+1/−1) at 0.35 eV.", "Only the nearest neighbours are listed, so longer bonds may be left out.", "An element's sites are numbered in the order in which the structure lists them.", "Every value leaves out spin–orbit coupling, which in r²SCAN+rVV10 narrows the host's gap by 0.09 eV (8%).", "The host was relaxed with its symmetry kept. On a coarser k-mesh that both codes took, VASP's gap with the supercell's PAW files differs from our DFT code's in HSE06 by −0.030 eV (−2.1%), and in DD-RSH-CAM by −0.054 eV (−4.0%). The conduction-band bottom is set by our DFT code's gap, so depths below it from VASP's cells would change by as much against VASP's own.", "DD-RSH-CAM's share of exact exchange comes from the electronic permittivity in r²SCAN, and wasn't made self-consistent. Fitted to the screening in the random-phase approximation on r²SCAN's bands, its inverse range is 1.19 Å⁻¹.", "The search can still miss a lower structure. In 91 settled defects of a random sample, twelve further random starting structures at each charge that they held lowered the least energy at some Fermi level by over 0.1 eV in 11, in r²SCAN's first supercell. The median of those falls was 0.4 eV (17% of the gap), and the largest 1.9 eV. Counting unstable charges too, 27 of 424 states fell by over 0.1 eV. This record's values include no such further random structures.", "To scale any error here, 0.1 eV is 7.1% of this crystal's gap in HSE06. The tests and other runs of ours that the methods' notes cite mostly used earlier builds of the programs."], "on r²SCAN+rVV10": ["Aligned by the mean electrostatic potential, HSE06's valence-band top lies 0.21 eV below r²SCAN+rVV10's, and its conduction-band bottom 0.12 eV above r²SCAN+rVV10's, whose gap is 1.09 eV with the supercell's settings. Unless it is said below, a deep level stays put while those edges move, so its depth changes by that edge's shift.", "With r²SCAN+rVV10, VASP also relaxed the states that are stable or nearly so in a larger supercell, of 120 atoms whose images lie 16.7 Å apart, and corrected them likewise. That changed their energies by −0.05 eV at +1 and −0.03 eV at −1. In that cell they and the perfect crystal were last relaxed with four k-points in place of one, which by itself changed their energies by up to 0.01 eV. The results include those changes, while the structures are the first cell's. Any other charge takes the change of the nearest one that was repeated. Counting from the valence-band top, the first cell alone gave (+1/−1) at 0.57 eV.", "The level (+1/−1) takes more than one electron at once (negative U), and there the charge 0 lies 0.58 eV higher by a hydrogen-like estimate.", "At a charge of −1, it has 3 Sb at 2.57 to 2.75 Å, where Se had 3 Sb at 2.68 to 3.23 Å. At a charge of +1, it has 1 Se at 2.31 Å and 2 Sb at 2.54 to 2.71 Å, where Se had 3 Sb at 2.68 to 3.23 Å (of which 1 Sb is now 4.05 Å away), and lies 0.7 Å off the site, and one Se atom has moved 0.7 Å towards the defect's site.", "With the Fermi level less than 0.02 eV below the conduction-band bottom its energy is below zero, so it would form until it had pushed the Fermi level back.", "The chemical potentials rest on energies at 0 K in r²SCAN+rVV10, by our DFT code, of the elements, the host and any competing phases, each relaxed within its symmetry and searched for lower magnetic states in small cells. Those phases were picked from lists of known and predicted crystals by earlier calculations and learned potentials' estimates, so one may have been missed. Unmeasured cells that seem to be only the host with a little of the guest weren't counted."], "on HSE06": ["Our DFT code then relaxed the perfect cell and two of the defect's structures in HSE06, on the same lattice but without dispersion forces. The perfect cell's atoms moved by up to 0.03 Å, which gained 0.14 eV, and the defect's structures were given the same moves beforehand. The valence-band top and the gap of 1.44 eV are HSE06's by our DFT code for the crystal's own cell, whose atoms were relaxed likewise, but on a k-mesh and with its symmetry kept. That widened the gap by 0.03 eV.", "At each structure's end our DFT code searched for a lower electronic state, with the net spin free. The atoms were held in that search, so it can miss a state that is lower only once they have moved. For the states that count it found none more than 0.03 eV lower.", "With r²SCAN+rVV10, VASP also relaxed the states that are stable or nearly so in a larger supercell, of 120 atoms whose images lie 16.7 Å apart, and corrected them likewise. That changed their energies by −0.05 eV at +1 and −0.03 eV at −1. In that cell they and the perfect crystal were last relaxed with four k-points in place of one, which by itself changed their energies by up to 0.01 eV. HSE06 wasn't run in that cell, and its energies at those charges are given the same changes. Any other charge takes the change of the nearest one that was repeated.", "As the Fermi level rises through the gap, the defect's charge goes from +1 to −1. (+1/−1) lies 0.64 eV above the valence-band top and 0.80 eV below the conduction-band bottom. It takes more than one electron at once (negative U), and there the charge 0 lies 0.64 eV higher by a hydrogen-like estimate.", "Counting from the valence-band top, the study from r²SCAN+rVV10's energies, in HSE06's gap of 1.41 eV on r²SCAN's structure, has (+1/−1) at 0.58 eV.", "At a charge of −1, it has 3 Sb at 2.58 to 2.65 Å, where Se had 2 Sb at 2.66 Å. At a charge of +1, it has 1 Se at 2.31 Å and 2 Sb at 2.53 to 2.68 Å, where Se had 2 Sb at 2.66 Å, and lies 0.7 Å off the site, and one Se atom has moved 0.8 Å towards the defect's site.", "The defect's own relaxation in HSE06 gained 0.02 eV at +1 and 0.04 eV at −1."], "on DD-RSH-CAM": ["Our DFT code then relaxed the perfect cell and two of the defect's structures in DD-RSH-CAM, on the same lattice but without dispersion forces. The perfect cell's atoms moved by up to 0.03 Å, which gained 0.07 eV, and the defect's structures were given the same moves beforehand. The valence-band top and the gap of 1.37 eV are DD-RSH-CAM's by our DFT code for the crystal's own cell, whose atoms were relaxed likewise, but on a k-mesh and with its symmetry kept. That widened the gap by 0.02 eV. DD-RSH-CAM's share of exact exchange falls from 100% at short range to 7% at long range, which is the inverse of the crystal's electronic permittivity, and is half way between at 0.4 Å.", "At each structure's end our DFT code searched for a lower electronic state, with the net spin free. The atoms were held in that search, so it can miss a state that is lower only once they have moved. For the states that count it found none more than 0.03 eV lower.", "With r²SCAN+rVV10, VASP also relaxed the states that are stable or nearly so in a larger supercell, of 120 atoms whose images lie 16.7 Å apart, and corrected them likewise. That changed their energies by −0.05 eV at +1 and −0.03 eV at −1. In that cell they and the perfect crystal were last relaxed with four k-points in place of one, which by itself changed their energies by up to 0.01 eV. DD-RSH-CAM wasn't run in that cell, and its energies at those charges are given the same changes. Any other charge takes the change of the nearest one that was repeated.", "As the Fermi level rises through the gap, the defect's charge goes from +1 to −1. (+1/−1) lies 0.61 eV above the valence-band top and 0.76 eV below the conduction-band bottom. It takes more than one electron at once (negative U), and there the charge 0 lies 0.61 eV higher by a hydrogen-like estimate.", "Counting from the valence-band top, the study from r²SCAN+rVV10's energies, in HSE06's gap of 1.4 eV, has (+1/−1) at 0.58 eV. That puts (+1/−1) 0.83 eV below HSE06's conduction-band bottom.", "At a charge of −1, it has 3 Sb at 2.57 to 2.75 Å, where Se had 2 Sb at 2.67 Å. At a charge of +1, it has 1 Se at 2.31 Å and 2 Sb at 2.54 to 2.69 Å, where Se had 2 Sb at 2.67 Å, and lies 0.7 Å off the site, and one Se atom has moved 0.8 Å towards the defect's site.", "The defect's own relaxation in DD-RSH-CAM gained 0.01 eV at +1 and 0.02 eV at −1."]}, "run_times": ["HSE06 single point, with a search for lower states, in our DFT code (60 atoms): 223 s on 8 vCPUs (AMD EPYC).", "HSE06 relaxation, with a search for lower states, in our DFT code, 3 runs (60 atoms): 258 to 1,051 s each on 8 vCPUs (AMD EPYC, Intel Xeon).", "HSE06 band edges of the host in our DFT code (20 atoms): 21 s on 16 vCPUs (AMD EPYC).", "HSE06 relaxation of the host's own cell in our DFT code (20 atoms): 90 s on 8 vCPUs (AMD EPYC).", "HSE06 band edges of the host in our DFT code (20 atoms): 42 s on 8 vCPUs (Intel Xeon).", "DD-RSH-CAM single point, with a search for lower states, in our DFT code (60 atoms): 271 s on 8 vCPUs (AMD EPYC).", "DD-RSH-CAM relaxation, with a search for lower states, in our DFT code, 3 runs (60 atoms): 269 to 945 s each on 8 vCPUs (AMD EPYC, Intel Xeon).", "DD-RSH-CAM band edges of the host in our DFT code (20 atoms): 33 s on 16 vCPUs (AMD EPYC).", "DD-RSH-CAM relaxation of the host's own cell in our DFT code (20 atoms): 147 s on 8 vCPUs (AMD EPYC).", "DD-RSH-CAM band edges of the host in our DFT code (20 atoms): 92 s on 8 vCPUs (AMD EPYC).", "HSE06 single point of a reference in our DFT code, 2 runs (3 to 4 atoms): 9 to 17 s each on 8 vCPUs (AMD EPYC).", "r²SCAN+rVV10 single point, with a search for lower states, in our DFT code, 3 runs (60 atoms): 104 to 194 s each on 8 vCPUs (Intel Xeon).", "r²SCAN+rVV10 single point of a reference in our DFT code, 2 runs (3 to 4 atoms): 3 to 10 s each on 8 vCPUs (AMD EPYC, Intel Xeon)."]}